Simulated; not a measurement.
{"formula": "Zr", "space_group": "P6_3/mmc", "property": "the elastic constants, and the bulk, shear and Young's moduli, in a hybrid", "method": {"name": "small strains in a hybrid, starting from the crystal as relaxed in PBE0", "program": "dft", "run_in": "PBE0", "as_run": ["The DFT code strained the relaxed crystal in PBE0. Its stresses are corrected for a coarse k-mesh by runs of r²SCAN. r²SCAN has next to no gap there, so that correction is rough. With unscreened exchange a metal's shear constants may be further off."], "in_general": "The crystal is strained slightly along each independent direction, in the hybrid that relaxed it and its own magnetic order. Each cell's atoms are relaxed on a coarse k-mesh, and r²SCAN's change of stress on a fine one corrects for that, except in a magnetic or correlated insulator, or where a strain nearly closes r²SCAN's gap. The moduli are Hill's means at 0 K. The DFT code relaxes the crystal and each strained cell's atoms, and gives the stresses. Our own scripts combine them and fit the constants.", "caveats": ["Those differ slightly, which adds to the error of any difference between the runs, and can by itself fail a check."]}, "caution": "Some of these results are doubtful; see the notes after them.", "values": {"bulk_modulus_in_GPa": 100, "shear_modulus_in_GPa": 56, "Young's_modulus_in_GPa": 142}, "structure": {"cell": {"a": 3.255, "c": 5.133}, "sites": [["Zr", "2c", "1/3", "2/3", 0.25]], "relaxed_in": "PBE0", "starting_structure": "a measured one from the Crystallography Open Database"}, "notes_on_the_results": {"notes": ["The DFT code strained the relaxed crystal in PBE0. Its stresses are corrected for a coarse k-mesh by runs of r²SCAN. r²SCAN has next to no gap there, so that correction is rough. With unscreened exchange a metal's shear constants may be further off.", "Elastic constants in GPa (atoms relaxed under strains of about 2%, x along a and y in the plane of a and b): C₁₁ = 176, C₁₂ = 62.7, C₁₃ = 61.3, C₃₃ = 177, C₄₄ = 55.5.", "A polycrystal, by Hill's mean: bulk modulus 99.9 GPa, shear modulus 56.4 GPa, Young's modulus 142 GPa, Poisson's ratio 0.26.", "With 1,764 k-points on the coarse mesh in place of 1,152, the bulk and shear moduli are 101 and 61.2 GPa, and single strains' stiffnesses move by up to 16%.", "Held at the hybrid's lattice and not its own, and with its atoms relaxed, r²SCAN gives a bulk modulus of 94.8 GPa and a shear modulus of 40.9 GPa."], "on_the_method": {"caveats": ["With 1,764 k-points on the coarse mesh in place of 1,152, the bulk and shear moduli are 101 and 61.2 GPa, and single strains' stiffnesses move by up to 16%."]}}, "run_times": {"this_calculation": ["r²SCAN relaxation in a fixed cell for the elastic constants, 5 runs (2 atoms, 10,000 k-points): from 3 s (1 step) to 44 s (3 steps) on 16 vCPUs, summing to 84 s.", "PBE0 relaxation in a fixed cell for the elastic constants, 4 runs (2 atoms, 1,152 k-points): from 23 s (1 step) to 4.1 min (3 steps) on 16 vCPUs, summing to 8.6 min.", "r²SCAN single point for the elastic constants, 8 runs (2 atoms): from 3 s (1,152 k-points) to 7 s (1,764 k-points) on 4 vCPUs (AMD EPYC), summing to 35 s.", "r²SCAN single point for the elastic constants, 2 runs (2 atoms, 10,000 k-points): 5 s each on 4 vCPUs (AMD EPYC).", "r²SCAN single point for the elastic constants, 2 runs (2 atoms, 10,000 k-points): 7 s each on 16 vCPUs (AMD EPYC).", "PBE0 single point for the elastic constants, 4 runs (2 atoms, 1,764 k-points): 40 s to 3.3 min each on 16 vCPUs, summing to 7.0 min.", "Together these used 4.7 vCPU-hours."]}}